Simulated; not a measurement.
{"film": "amorphous SiO₂ with one OH group to six Si", "guest": "Tl", "method": "Plane-wave PAW DFT in our DFT code, at Γ, in fixed periodic cells with one added atom of the guest. Many starts were proposed by a learned potential, and r²SCAN found every structure here, with a cutoff of 330 eV, coarse grids and a held total spin. Energies are single points at those structures, with a free spin and the program's search for lower electronic states, in r²SCAN, r²SCAN+rVV10 and PBEsol at 570 eV, and in HSE06 and DD-PBE0 at 510 eV. (The cutoffs are smooth, and the program's warnings quote their upper ends, 10% higher.) Another method may prefer another site, spin or path than r²SCAN's. DD-PBE0 is PBE0 with 1/ε∞ of exact exchange, here 0.47. A full shell with a wide gap was tested for a magnetic state only in r²SCAN. There is no spin–orbit coupling, and no thermal or zero-point term. A cell's highest filled and lowest empty Kohn–Sham levels are given where they lie at the guest, shifted for its images, which can put them outside the gap.", "cells": "The film is modelled by 5 periodic cells, with no surface, which were chosen from 12 for a low energy and a wide gap. Each was built from chosen groups, with no dangling bond, by Wooten, Winer and Weaire's bond switching on our own rough springs, at a chosen 2.15 g/cm³, so its chemistry is assumed, and a deposited film has more defects. The learned potential PET-MAD-S 1.6 then relaxed each, with or without a brief anneal, and kept whichever of 60 or more local disturbances lowered it, and r²SCAN+rVV10 relaxed it to zero stress. This record uses 3 of them.", "check_against_measurements": "We found no measured energy of solution or charge level to check these against. Ten ions' bonds in silica, two silicate glasses and As₂Se₃ were a mean of 3.7% from those in X-ray absorption, and mostly too long, which missed our mark of 3%. The measured ions have compensating charges nearby, which these lack, and six are in a glass of another composition.", "known_errors": "Cells scatter by a median 0.14 eV, and in 10 trials another seed's first search moved the stablest energy by a mean of 0.15 eV (each about 6% of a typical one), and at worst by 0.65 eV. In cells four times as large, 9 energies at charge +1 moved by a mean of 0.02 eV (about 1%), 16 at +2 by 0.10 eV (2%), and 10 at higher charges by 0.25 eV (5%), and at worst by 0.53 eV. About a tenth of charged sites have a potential that is centred away from the guest, and can be further off. VASP's r²SCAN, at the same structures, differed from 21 energies of solution by a mean of 0.04 eV (1.5%). A search twice as hard found a site over 0.1 eV lower for 16 of 81 charges, and ended that much higher for 3. Real films have rarer and deeper sites, and other defects, than a few small cells do, and their density may differ.", "film_alone": {"atoms_in_a_cell": {"Si": 36, "O": 75, "H": 6}, "density_g_per_cm3": 2.2, "r²SCAN_permittivity_at_Γ_as_a_median_of_three_cells": {"static": 3.94, "optical": 2.13}, "gap_at_Γ_eV": {"r²SCAN": 6.36, "r²SCAN+rVV10": 6.23, "PBEsol": 5.64, "HSE06": 7.5, "DD-PBE0": 10.59}}, "definitions": "An energy of solution is that of moving one atom from its own crystal (hcp Tl, relaxed in each semilocal method on a dense mesh), or from the vacuum, to the lowest site found in a cell. Any electrons go to or from the middle of that method's gap. A real contact sets another Fermi level, and each eV higher adds the charge × 1 eV, so a negative energy needn't mean that the metal dissolves. A charge is the whole cell's, and needn't be the guest's oxidation state. Its images are corrected by Kumagai and Oba's scheme. Charges from 0 to +3 were tried. A learned potential relaxed over 100 starts in a cell, in its voids and its bonds, and at each charge r²SCAN relaxed the lowest few and some others. The guest replaces no atom, so a slow reaction with the film could end lower. A charge has values only if r²SCAN leaves no loose electron, hole or spin in the film in at least half of the cells, though the film's own bonds may take up or give a pair of electrons. A level under 0 or over the gap lies in a band. Two of the film's atoms count as bonded up to 0.33 Å over their covalent radii's sum, unless both are Si, Ge, B or P and they share two or more N, O or C neighbours. A bond is listed as broken or made only if their distance also changes by over 0.5 Å, and a metal's contacts with metals, Si or Ge aren't listed.", "stablest_charge_at_mid-gap": {"r²SCAN": "+1", "r²SCAN+rVV10": "+1", "PBEsol": "+1", "HSE06": "+1", "DD-PBE0": "+1"}, "its_mean_energy_of_solution_eV": {"from_its_crystal": {"r²SCAN": -0.46, "r²SCAN+rVV10": -0.58, "PBEsol": -0.19}, "from_the_free_atom": {"r²SCAN": -2.54, "r²SCAN+rVV10": -2.93, "PBEsol": -2.57, "HSE06": -2.59, "DD-PBE0": -2.91}}, "references'_moments_μB": {"the_free_atom": 1.0}, "mean_charge_levels_over_the_valence_edge_eV": {"r²SCAN": {"+3/+2": -1.25, "+2/+1": -1.09, "+1/0": 5.32}, "r²SCAN+rVV10": {"+3/+2": -1.22, "+2/+1": -1.04, "+1/0": 5.27}, "PBEsol": {"+3/+2": -1.38, "+2/+1": -1.12, "+1/0": 5.0}, "HSE06": {"+3/+1": -0.4, "+1/0": 6.32}, "DD-PBE0": {"+3/+1": 1.46, "+1/0": 8.23}}, "methods_agree_on": {"the_stablest_charge": true, "the_sign_from_its_crystal": true, "the_sign_from_the_free_atom": true}, "by_charge": {"0": {"mean_from_its_crystal_eV": {"r²SCAN": 1.68, "r²SCAN+rVV10": 1.57, "PBEsol": 1.99}, "mean_from_the_free_atom_eV": {"r²SCAN": -0.4, "r²SCAN+rVV10": -0.78, "PBEsol": -0.39, "HSE06": -0.02, "DD-PBE0": 0.02}, "r²SCAN_lowest_sites": {"cell 1": {"from_its_crystal_eV": 1.62, "film's_bonds_changed": "none", "neighbours_Å": "none (the nearest is H at 2.73)", "guest's_Bader_charge_e": 0.24, "cell's_moment_μB": 1.0, "guest's_Hirshfeld_moment_μB": 0.57, "atoms_within_3.6_Å_of_the_guest_xyz": "H -1.05 -1.56 -1.98; O -0.59 2.55 -1.24; O -1.14 -1.70 2.26; O 2.95 -1.01 0.23; O -3.06 -0.62 0.79; O 1.44 -1.72 2.32; O 0.01 0.99 -3.28"}, "cell 2": {"from_its_crystal_eV": 1.54, "film's_bonds_changed": "none", "neighbours_Å": "none (the nearest is H at 2.81)", "guest's_Bader_charge_e": 0.21, "cell's_moment_μB": 1.0, "guest's_Hirshfeld_moment_μB": 0.61, "highest_filled_level": {"over_the_film's_valence_edge_eV": 5.41, "share_on_the_guest": 0.51}, "atoms_within_3.6_Å_of_the_guest_xyz": "H 1.31 -2.43 0.52; O 1.43 -0.32 -2.71; O 1.70 2.43 -0.89; O 0.21 1.95 2.70; H 2.57 2.37 -0.46; O 1.27 -3.29 0.06"}, "cell 3": {"from_its_crystal_eV": 1.88, "film's_bonds_changed": "none", "neighbours_Å": "H 2.33", "guest's_Bader_charge_e": 0.28, "cell's_moment_μB": 1.0, "guest's_Hirshfeld_moment_μB": 0.53, "highest_filled_level": {"over_the_film's_valence_edge_eV": 5.3, "share_on_the_guest": 0.42}, "atoms_within_3.6_Å_of_the_guest_xyz": "H -1.49 -1.58 0.83; O 2.34 -1.88 -0.42; O -1.27 -1.68 -2.26; O -0.05 3.09 0.73; O 1.64 -0.57 2.78; O -2.14 -2.27 1.16; O -2.77 0.39 -1.83; O 2.10 2.60 -0.75; O 2.77 1.37 1.54; O 0.26 -3.35 -1.00; Si 0.71 3.43 -0.66"}}}, "+1": {"mean_from_its_crystal_eV": {"r²SCAN": -0.46, "r²SCAN+rVV10": -0.58, "PBEsol": -0.19}, "mean_from_the_free_atom_eV": {"r²SCAN": -2.54, "r²SCAN+rVV10": -2.93, "PBEsol": -2.57, "HSE06": -2.59, "DD-PBE0": -2.91}, "r²SCAN_lowest_sites": {"cell 1": {"from_its_crystal_eV": -0.46, "charge_correction_in_that_eV": 0.39, "film's_bonds_changed": {"broken": {"Si–O": 2}, "made": {"Si–O": 2}}, "neighbours_Å": "O 2.69", "guest's_Bader_charge_e": 0.89, "cell's_moment_μB": 0, "lowest_empty_level": {"over_the_film's_valence_edge_eV": 5.5, "share_on_the_guest": 0.51}, "atoms_within_3.6_Å_of_the_guest_xyz": "O 1.07 2.23 1.06; O 0.19 1.62 -2.63; O -0.92 -0.99 2.82; O -2.88 0.00 1.39; O -2.91 0.84 -1.05; O 2.13 -2.33 -0.51; O 3.15 -0.38 0.80; O -0.54 3.24 -0.63; H 1.89 2.39 1.56; O 1.62 -1.11 2.86"}, "cell 2": {"from_its_crystal_eV": -0.44, "charge_correction_in_that_eV": 0.41, "film's_bonds_changed": "none", "neighbours_Å": "O 2.67", "guest's_Bader_charge_e": 0.89, "cell's_moment_μB": 0, "atoms_within_3.6_Å_of_the_guest_xyz": "O 0.39 -0.90 -2.49; O -0.62 -1.60 2.30; H -0.47 -0.59 -2.84; O -2.27 1.50 -1.19; O -1.91 1.98 1.24; O 2.55 1.50 0.71; O -0.24 -3.29 0.26; O -2.62 -1.89 -1.24"}, "cell 3": {"from_its_crystal_eV": -0.48, "charge_correction_in_that_eV": 0.41, "film's_bonds_changed": "none", "neighbours_Å": "O 2.70", "guest's_Bader_charge_e": 0.88, "cell's_moment_μB": 0, "lowest_empty_level": {"over_the_film's_valence_edge_eV": 5.23, "share_on_the_guest": 0.56}, "atoms_within_3.6_Å_of_the_guest_xyz": "O -1.44 -2.28 0.19; O 1.93 -0.80 1.84; O 0.15 3.01 -0.24; H -0.88 -2.90 -0.30; O -1.14 -1.39 2.63; O 2.93 1.19 0.58; O -3.09 0.98 -0.44; O -1.78 2.50 1.35; H 2.04 -1.68 2.25; O 2.55 -2.00 -1.29"}}}, "+2": {"mean_from_its_crystal_eV": {"r²SCAN": 3.81, "r²SCAN+rVV10": 3.57, "PBEsol": 3.75}, "mean_from_the_free_atom_eV": {"r²SCAN": 1.73, "r²SCAN+rVV10": 1.22, "PBEsol": 1.37, "HSE06": 1.63, "DD-PBE0": 1.02}, "r²SCAN_lowest_sites": {"cell 1": {"from_its_crystal_eV": 3.83, "charge_correction_in_that_eV": 1.56, "film's_bonds_changed": "none", "neighbours_Å": "O 2.40, O 2.43, O 2.65, O 2.65", "guest's_Bader_charge_e": 1.24, "cell's_moment_μB": 1.0, "guest's_Hirshfeld_moment_μB": 0.44, "lowest_empty_level": {"over_the_film's_valence_edge_eV": -1.32, "share_on_the_guest": 0.43}, "atoms_within_3.6_Å_of_the_guest_xyz": "O -0.40 -1.52 1.82; O 1.98 0.52 1.31; O 1.28 -2.04 -1.09; O -1.88 0.90 1.64; H -0.08 -1.00 2.60; H 1.66 1.20 1.95; O -1.22 -2.66 -1.24; H -1.83 1.86 1.83; O 0.82 3.01 -0.86; O -2.98 -1.39 1.21; Si -3.30 0.20 1.17; Si 0.24 -3.34 -1.06; O -1.12 2.25 -2.47; Si -1.92 -2.14 2.16"}, "cell 2": {"from_its_crystal_eV": 3.82, "charge_correction_in_that_eV": 1.57, "film's_bonds_changed": "none", "neighbours_Å": "O 2.43, O 2.46, O 2.47, O 2.60, O 2.61", "guest's_Bader_charge_e": 1.3, "cell's_moment_μB": 1.0, "guest's_Hirshfeld_moment_μB": 0.46, "highest_filled_level": {"over_the_film's_valence_edge_eV": -1.25, "share_on_the_guest": 0.4}, "lowest_empty_level": {"over_the_film's_valence_edge_eV": -0.56, "share_on_the_guest": 0.45}, "atoms_within_3.6_Å_of_the_guest_xyz": "O -1.60 -0.77 1.66; O 0.00 2.22 1.04; O 1.95 -1.25 -0.85; O -2.54 -0.07 -0.56; O 0.00 1.75 -1.95; O 0.21 -1.12 -2.62; O 2.05 1.97 -0.55; H 2.82 -1.31 -0.42; Si 1.82 -0.96 -2.49; Si -3.02 -0.86 0.80; H -0.59 1.70 -2.71; Si 1.63 1.91 -2.11; Si 1.51 2.89 0.68; O 0.31 -1.95 2.87; Si -1.47 3.00 1.32"}, "cell 3": {"from_its_crystal_eV": 3.79, "charge_correction_in_that_eV": 1.63, "film's_bonds_changed": "none", "neighbours_Å": "O 2.43, O 2.43, O 2.49, O 2.54", "guest's_Bader_charge_e": 1.29, "cell's_moment_μB": 1.0, "guest's_Hirshfeld_moment_μB": 0.45, "lowest_empty_level": {"over_the_film's_valence_edge_eV": -0.88, "share_on_the_guest": 0.44}, "atoms_within_3.6_Å_of_the_guest_xyz": "O 1.37 -1.79 -0.90; O -0.19 2.40 -0.36; O -1.22 -0.78 2.03; O 2.02 0.42 1.49; O -1.72 -2.38 -0.05; H 1.46 -2.64 -0.42; H 2.01 1.16 2.11; O -2.44 1.60 -1.37; Si -1.55 -2.36 1.55; O 2.39 0.15 -2.16; Si -1.20 2.59 -1.70; Si 2.86 -1.18 -1.36"}}}, "+3": {"mean_from_its_crystal_eV": {"r²SCAN": 8.24, "r²SCAN+rVV10": 7.91, "PBEsol": 7.95}, "mean_from_the_free_atom_eV": {"r²SCAN": 6.16, "r²SCAN+rVV10": 5.56, "PBEsol": 5.56, "HSE06": 5.71, "DD-PBE0": 4.75}, "r²SCAN_lowest_sites": {"cell 1": {"from_its_crystal_eV": 7.99, "charge_correction_in_that_eV": 3.38, "film's_bonds_changed": "none", "neighbours_Å": "O 2.21, O 2.31, O 2.34, O 2.35, O 2.54, O 2.55, O 2.69, O 2.69", "guest's_Bader_charge_e": 1.83, "cell's_moment_μB": 0, "lowest_empty_level": {"over_the_film's_valence_edge_eV": -1.03, "share_on_the_guest": 0.43}, "atoms_within_3.6_Å_of_the_guest_xyz": "O 0.62 -1.79 -1.14; O 1.35 0.65 1.76; O -2.24 -0.61 -0.27; O -0.39 2.15 0.87; O -1.47 -0.38 2.03; O 2.19 0.64 -1.12; O 1.34 -1.81 1.46; O 0.05 1.68 -2.10; H 1.58 -1.78 -1.32; Si 0.63 2.09 2.19; Si -2.91 -0.66 1.29; Si 1.94 -0.71 2.51; Si 1.69 1.70 -2.32; H -1.51 -0.15 2.98; Si -2.68 -1.58 -1.59"}, "cell 2": {"from_its_crystal_eV": 8.2, "charge_correction_in_that_eV": 3.56, "film's_bonds_changed": "none", "neighbours_Å": "O 2.25, O 2.27, O 2.29, O 2.30, O 2.32", "guest's_Bader_charge_e": 1.77, "cell's_moment_μB": 0, "lowest_empty_level": {"over_the_film's_valence_edge_eV": -1.14, "share_on_the_guest": 0.42}, "atoms_within_3.6_Å_of_the_guest_xyz": "O 0.22 1.92 1.16; O 1.82 -1.24 -0.55; O -1.21 -1.01 1.67; O -2.24 -0.29 -0.45; O 0.22 1.54 -1.72; O 0.28 -1.25 -2.42; O 2.29 1.72 -0.38; H 2.63 -1.24 -0.02; H -0.42 1.55 -2.45; Si -2.72 -1.13 0.92; Si 1.89 -1.15 -2.27; Si 1.89 1.71 -1.95; Si 1.77 2.64 0.86; Si -1.25 2.78 1.46; O -2.26 1.71 2.11; Si -2.98 0.20 -1.91; O 2.38 0.34 -2.64"}, "cell 3": {"from_its_crystal_eV": 8.54, "charge_correction_in_that_eV": 3.67, "film's_bonds_changed": "none", "neighbours_Å": "O 2.15, O 2.22, O 2.24, O 2.28", "guest's_Bader_charge_e": 1.73, "cell's_moment_μB": 0, "lowest_empty_level": {"over_the_film's_valence_edge_eV": -1.64, "share_on_the_guest": 0.42}, "atoms_within_3.6_Å_of_the_guest_xyz": "O -0.37 2.00 -0.71; O -1.30 -0.98 1.51; O 1.03 -1.68 -1.07; O 1.89 0.21 1.25; H 0.99 -2.55 -0.59; H 1.97 0.99 1.84; O 0.63 2.75 1.65; Si -1.69 -2.62 1.06; O -1.87 -2.67 -0.53; Si 0.53 3.26 0.12; O 2.25 0.02 -2.49; O -2.61 1.23 -1.76; Si 2.62 -1.32 -1.67; Si -1.40 2.22 -2.12; Si -0.87 -0.79 3.22; Si 3.07 -1.03 1.24; O 2.21 -2.34 1.60"}}}}, "run_times": ["the guest's starting places, by geometry alone, 3 runs: 12 to 17 s each on 4 vCPUs (AMD EPYC 9755).", "relaxations with a learned potential, and not DFT, 24 runs (118 atoms): 6 to 35 s each on one shared H100.", "relaxations at each charge, in r²SCAN at the searches' cutoff, in our DFT code, 3 runs (118 atoms): 83 to 104 s each on one H100.", "single points in r²SCAN, then r²SCAN+rVV10, then PBEsol, with the search for lower states, in our DFT code, 15 runs (117 to 118 atoms): 43 to 284 s each on 8 vCPUs (AMD EPYC, AMD EPYC 9755, Intel Xeon).", "single points in HSE06, then DD-PBE0, with the search for lower states, in our DFT code, 3 runs (117 atoms): 13 to 15 s each on one H200.", "single points in HSE06, then DD-PBE0, with the search for lower states, in our DFT code, 12 runs (118 atoms): 15 to 47 s each on one H100.", "relaxations of the film with the guest taken out, in r²SCAN at the searches' cutoff, in our DFT code, 3 runs (117 atoms): 226 to 371 s each on 4 vCPUs (AMD EPYC 9755).", "single points in r²SCAN, with the search for lower states, in our DFT code, 2 runs (117 atoms): 55 to 273 s each on 8 vCPUs (AMD EPYC 9755).", "the free atom in r²SCAN, in our DFT code (1 atoms): 1,729 s on 8 vCPUs (Intel Xeon).", "the free atom in r²SCAN+rVV10, in our DFT code (1 atoms): 663 s on 8 vCPUs (AMD EPYC).", "the free atom in PBEsol, in our DFT code (1 atoms): 1,357 s on 8 vCPUs (Intel Xeon).", "the free atom in HSE06, in our DFT code (1 atoms): 475 s on 8 vCPUs (Intel Xeon).", "the free atom in DD-PBE0, in our DFT code (1 atoms): 623 s on 8 vCPUs (Intel Xeon).", "the guest's own crystal, relaxed in r²SCAN, in our DFT code (2 atoms): 27 s on 8 vCPUs (AMD EPYC).", "the guest's own crystal, relaxed in r²SCAN+rVV10, in our DFT code (2 atoms): 35 s on 8 vCPUs (Intel Xeon).", "the guest's own crystal, relaxed in PBEsol, in our DFT code (2 atoms): 21 s on 8 vCPUs (Intel Xeon)."]}